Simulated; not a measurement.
{"formula": "MgSe", "space_group": "I4/m", "property": "effective masses", "method": {"name": "r²SCAN+rVV10 without spin–orbit coupling or phonons, as the bare bands' conductivity masses, averaged over each edge's carriers at 300 K", "program": "The DFT code and BoltzTraP2 26.3.1", "known_error": "In our tests against HSE06 with spin–orbit coupling, r²SCAN's mean masses were 8% off for the electrons of 12 semiconductors and 13% off for the holes of nine, which were mostly too light."}, "notes": ["A carrier's mass is the harmonic mean over directions.", "The distance to the next band is the least at one k-point, among the states within 0.1 eV of the edge.", "The remaining notes are on the crystal's structure and ground state.", "The gap in r²SCAN+rVV10 is typically 20 to 30% too narrow, by our tests."], "values": {"electron_mass_mₑ": 0.28, "electron_masses_by_direction_mₑ": {"in the ab plane": 0.28, "along c": 0.27}, "electron_density_of_states_mass_mₑ": 0.27, "effective_density_of_conduction_states_at_300_K_per_cm3": 3.5e+18, "conduction_bottom_at": "Γ", "distance_to_the_next_conduction_band_eV": 1.66, "hole_mass_mₑ": 1.6, "hole_masses_by_direction_mₑ": {"in the ab plane": 2.9, "along c": 0.86}, "hole_density_of_states_mass_mₑ": 2.4, "effective_density_of_valence_states_at_300_K_per_cm3": 9.2e+19, "valence_top_at": "Γ", "distance_to_the_next_valence_band_eV": 0.01}, "structure": {"cell": {"a": 10.734, "c": 4.245}, "sites": [["Mg", "8h", 0.1311, 0.2955, 0], ["Se", "8h", 0.1036, 0.7209, 0]], "relaxed_in": "r²SCAN+rVV10", "starting_structure": "a calculated one from the Alexandria database"}, "ground_state": {"method": "r²SCAN+rVV10", "program": "dft", "energy_above_hull_meV_per_atom": 129, "magnetic_order": "none"}, "notes_on_the_results": {"notes": ["The remaining notes are on the crystal's structure and ground state.", "The crystal lies 129 meV per atom above another structure of this formula, a measured one (COD 9008673) in space group Fm-3m."]}, "run_times": {"this_property": ["r²SCAN+rVV10 single point with band energies, 2 runs (8 atoms, 48 k-points): 7 s (bands at 23 k-points) and 11 s (bands at 50 k-points) on 4 vCPUs (AMD EPYC).", "r²SCAN+rVV10 single point with band energies, 4 runs (8 atoms, 48 k-points): from 5 s (bands at 174 k-points) to 9 s (bands at 320 k-points) on 16 vCPUs (AMD EPYC), summing to 29 s.", "BoltzTraP2, band interpolation and Boltzmann transport (8 atoms, 6 bands, 423 irreducible k-points): 37 s on 4 vCPUs (AMD EPYC).", "Together these used 11 vCPU-minutes."]}}